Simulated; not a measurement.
{"formula": "Sc6Ir5Ag", "space_group": "Immm", "property": "relaxed structure and formation energy", "method": {"name": "r²SCAN", "program": "our DFT code", "known_error": "On alloys and other crystals with few anions or none in our tests, it missed measured formation enthalpies by 0.05 eV per atom and volumes by 1.5% on average. Its competing phases and elements may have used any of our builds. Put on one zero, their energies agreed within 0.13 meV per atom in nine of ten, but about one magnetic run in fifty ended in another state."}, "notes": ["A learned potential took the relaxation's first steps, and DFT finished it. No distortion of lower symmetry was looked for, except any that an order of spins or orbitals brings, so the crystal may be unstable against one.", "The values with spin–orbit coupling rest on a further run, with no atom moved. All the others leave it out. In our tests on six compounds, our DFT code and VASP differed by 0.01 eV per atom on average in the coupling's effect on the formation energy.", "The hull is built from a list of measured and predicted phases of these elements, in the same method. Most of those were relaxed by a learned potential and then loosely by DFT, which in a few left the potential's cell as it was.", "In our tests the cohesive energies of 22 transition metals missed by 0.4 eV per atom on average, and a compound carries its elements' errors in proportion.", "The states at the Fermi level are averaged over about 0.1 eV.", "A label such as Sc1 counts that element's sites, in the structure's order.", "The formation energy is relative to hcp Sc (ferromagnetic in r²SCAN, unlike the real metal; the moments lower that metal by about 40 meV per Sc atom), fcc Ir and fcc Ag.", "Our list of phases has no other structure of this formula, so none was compared."], "values": {"formation_energy_eV_per_atom": -0.978, "energy_above_hull_meV_per_atom": 19, "cohesive_energy_eV_per_atom": 6.2, "band_gap_eV": 0.0, "states_at_fermi_level_per_eV_per_atom": 0.38, "unenhanced_sommerfeld_coefficient_mJ_per_K2_per_mol_of_atoms": 0.89, "density_g_per_cm3": 10.88, "volume_Å3_per_atom": 17.02, "magnetic_order": "none", "formation_energy_with_spin_orbit_eV_per_atom": -0.962, "band_gap_with_spin_orbit_eV": 0.0, "states_at_fermi_level_with_spin_orbit_per_eV_per_atom": 0.4, "dimensions_of_bonding": 3, "is_polar": false, "nearest_neighbours_Å": {"Sc–Ir": 2.77, "Sc–Ag": 2.83}, "neighbours": {"Sc1": "6 Ir (4 at 2.78 and 2 at 2.83 Å), 2 Ag at 2.83 Å and 6 Sc (1 at 3.11, 1 at 3.26 and 4 at 3.30 Å)", "Sc2": "7 Ir at 2.77 to 2.84 Å, 1 Ag at 2.85 Å and 6 Sc at 3.16 to 3.30 Å", "Ir1": "8 Sc (4 at 2.78 and 4 at 2.84 Å), 2 Ag at 3.19 Å and 4 Ir at 3.26 Å", "Ir2": "8 Sc (2 at 2.78, 2 at 2.79 and 4 at 2.80 Å) and 6 Ir (2 at 3.19, 2 at 3.26 and 2 at 3.28 Å)", "Ir3": "8 Sc (2 at 2.77, 4 at 2.81 and 2 at 2.83 Å), 4 Ir (2 at 3.19 and 2 at 3.28 Å) and 2 Ag at 3.26 Å", "Ag": "8 Sc (4 at 2.83 and 4 at 2.85 Å) and 6 Ir (2 at 3.19 and 4 at 3.26 Å)"}, "lowest_mixture_of_other_formulas": [{"formula": "Sc5Ir4Ag", "space_group": "P4/mmm", "share_of_atoms": 0.833, "formation_energy_eV_per_atom": -0.972, "structure_is_from": "OQMD"}, {"formula": "ScIr", "space_group": "Pm-3m", "share_of_atoms": 0.167, "formation_energy_eV_per_atom": -1.122, "structure_is_from": "the Materials Project"}], "energy_above_that_mixture_meV_per_atom": 19}, "structure": {"cell": {"a": 4.616, "b": 6.377, "c": 13.877}, "sites": [["Sc", "4g", 0, 0.2441, 0], ["Sc", "8l", 0, 0.2525, 0.3301], ["Ir", "2b", 0, 0.5, 0.5], ["Ir", "4i", 0, 0, 0.1656], ["Ir", "4j", 0.5, 0, 0.3338], ["Ag", "2c", 0.5, 0.5, 0]], "relaxed_in": "r²SCAN", "before_relaxation": {"source": "a calculated one from the Alexandria database", "space_group": "Immm", "cell": {"a": 4.659, "b": 6.366, "c": 13.993}, "sites": [["Sc", "4g", 0, 0.2436, 0], ["Sc", "8l", 0, 0.2527, 0.3301], ["Ir", "2b", 0, 0.5, 0.5], ["Ir", "4i", 0, 0, 0.1657], ["Ir", "4j", 0.5, 0, 0.3339], ["Ag", "2c", 0.5, 0.5, 0]]}}, "notes_on_the_results": {"notes": ["No lower state came from starting with parallel spins."]}, "run_times": {"relaxation_and_ground_state": ["The learned potential PET-MAD, first guess at the structure, which DFT may not use (12 atoms): 18 s on 4 vCPUs (AMD EPYC).", "Our DFT code, r²SCAN single point, 4 runs (12 atoms): from 12 s (160 k-points, light settings) to 27 s (160 k-points, spin-polarised, light settings) on 4 vCPUs (AMD EPYC), summing to 77 s.", "Our DFT code, r²SCAN single point (12 atoms, 480 k-points): 13 s on 16 vCPUs (AMD EPYC).", "Our DFT code, r²SCAN relaxation (12 atoms, 200 k-points, 5 steps): 11 s on 16 vCPUs (AMD EPYC).", "Our DFT code, r²SCAN single point with band energies (12 atoms, 240 k-points, bands at 220 k-points): 14 s on 16 vCPUs (AMD EPYC).", "Our DFT code, r²SCAN single point with density of states (12 atoms, 135 k-points, 1,080-point k-mesh for the density of states): 13 s on 16 vCPUs (AMD EPYC).", "Our DFT code, r²SCAN+SOC single point with density of states (12 atoms, 135 k-points, 1,080-point k-mesh for the density of states): 49 s on 16 vCPUs (AMD EPYC).", "Together these used 33 vCPU-minutes."]}}